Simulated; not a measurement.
{"formula": "KVHBP2O9", "space_group": "P-1", "property": "relaxed structure and formation energy", "method": {"name": "r²SCAN+U (U = 1 eV on V)", "program": "dft", "known_error": "On oxides and halides with a U in our tests, it missed measured formation enthalpies by 0.03 eV per atom and volumes by 1% on average. Its competing phases and elements may have used any of our builds. Put on one zero, their energies agreed within 0.13 meV per atom in nine of ten, but about one magnetic run in fifty ended in another state."}, "notes": ["A learned potential took the relaxation's first steps, and DFT finished it. No distortion of lower symmetry was looked for, except any that an order of spins or orbitals brings, so the crystal may be unstable against one.", "The hull is built from a list of measured and predicted phases of these elements, in the same method. Most of those were relaxed by a learned potential and then loosely by DFT, which in a few left the potential's cell as it was.", "The energies of the metals with a U, and of O₂, F₂ and Cl₂, each have a shift that is fitted to measured formation enthalpies.", "A label such as P1 counts that element's sites, in the structure's order.", "Our list of phases has no other structure of this formula, so none was compared.", "In our tests on oxides, the gap in r²SCAN with a U missed measured ones by 0.5 eV on average, and was about as often too wide as too narrow.", "r²SCAN+U can choose the wrong magnetic order, or give one to a crystal that really has none."], "caution": "Some of these results are doubtful; see the notes after them.", "values": {"formation_energy_eV_per_atom": -2.48, "energy_above_hull_meV_per_atom": 0, "band_gap_eV": 1.56, "gap_is_direct": true, "least_direct_gap_eV": 1.56, "density_g_per_cm3": 2.97, "volume_Å3_per_atom": 11.47, "magnetic_order": "ferromagnetic", "kind_of_order_is_decided_in_this_method": false, "net_moment_μB_per_formula_unit": 2.0, "dimensions_of_bonding": 3, "is_polar": false, "nearest_neighbours_Å": {"H–O": 0.97, "B–O": 1.45, "P–O": 1.51, "V–O": 1.96, "K–O": 2.79}, "neighbours": {"K": "10 O at 2.79 to 3.07 Å [1 more O at 3.63 Å]", "V": "6 O at 1.96 to 2.07 Å [VO₆ octahedron, angles 84 to 97°]", "H": "1 O at 0.97 Å, facing 1 O at 2.60 Å (O–H···O 124°)", "B": "4 O at 1.45 to 1.48 Å", "P1 and P2": "4 O at 1.51 to 1.56 Å", "O1 and O7": "1 P at 1.52 to 1.53 Å, 1 V at 1.96 to 1.99 Å (P–O–V 139 to 149°) and 1 K at 2.96 to 3.04 Å", "O2, O5 and O9": "1 P at 1.51 to 1.53 Å, 1 V at 2.01 to 2.05 Å (P–O–V 122 to 146°) and 2 K at 2.79 to 2.93 Å", "O3": "1 H at 0.97 Å, 1 B at 1.47 Å and 1 V at 2.07 Å (B–O–V 132°)", "O4 and O8": "1 B at 1.45 to 1.48 Å, 1 P at 1.55 to 1.56 Å (B–O–P 131 to 133°) and 1 K at 2.85 to 3.07 Å", "O6": "1 B at 1.46 Å and 1 P at 1.55 Å (B–O–P 133°)"}, "shortest_distances_of_other_pairs_Å": {"K–P": 3.34, "K–V": 3.59}, "lowest_mixture_of_other_formulas": [{"formula": "KVP2O7", "space_group": "P2_1/c", "share_of_atoms": 0.611, "formation_energy_eV_per_atom": -2.606, "structure_is_from": "the Materials Project"}, {"formula": "KB5O7(OH)2·H2O", "space_group": "P2_1/c", "share_of_atoms": 0.222, "formation_energy_eV_per_atom": -2.219, "structure_is_from": "the Materials Project"}, {"formula": "VPO4·H2O", "space_group": "C2/c", "share_of_atoms": 0.1, "formation_energy_eV_per_atom": -2.11, "structure_is_by_analogy": true}, {"formula": "BPO4", "space_group": "I-4", "share_of_atoms": 0.067, "formation_energy_eV_per_atom": -2.579, "structure_is_from": "the Materials Project"}], "energy_above_that_mixture_meV_per_atom": -11}, "measured": ["Measured at 295 K: a = 5.165 Å, b = 8.059 Å, c = 8.357 Å, α = 86.85°, β = 80.20° and γ = 86.33° (Lin et al., Zeitschrift für Kristallographie - New Crystal Structures 223, 323, 2008; COD 8102993). The relaxed volume is 0.7% larger. In the measured cell, the relaxed fractional coordinates put every atom but H within 0.04 Å of its measured place, and every H within 0.12 Å. A measured place of H is often rough, above all where it was found with X-rays, which hardly see H and put it too near the atom that it is bonded to.", "Measured: volume 11.39 Å³/atom (295 K, diffraction)."], "structure": {"cell": {"a": 5.177, "b": 8.057, "c": 8.396, "alpha": 87.08, "beta": 80.22, "gamma": 86.29}, "sites": [["K", "2i", 0.2205, 0.3246, 0.1098], ["V", "2i", 0.2344, 0.8025, 0.1925], ["H", "2i", 0.0302, 0.8376, 0.4939], ["B", "2i", 0.3761, 0.7365, 0.5533], ["P", "2i", 0.2836, 0.937, 0.8143], ["P", "2i", 0.3012, 0.4204, 0.6977], ["O", "2i", 0.0097, 0.9965, 0.7811], ["O", "2i", 0.0531, 0.3562, 0.7968], ["O", "2i", 0.2074, 0.8103, 0.4413], ["O", "2i", 0.2288, 0.6046, 0.6521], ["O", "2i", 0.2586, 0.8013, 0.9497], ["O", "2i", 0.3745, 0.3254, 0.5383], ["O", "2i", 0.4395, 0.0794, 0.8506], ["O", "2i", 0.445, 0.857, 0.6598], ["O", "2i", 0.4713, 0.5905, 0.2071]], "relaxed_in": "r²SCAN+U (U = 1 eV on V)", "before_relaxation": {"source": "a measured one from the Crystallography Open Database", "space_group": "P-1", "cell": {"a": 5.165, "b": 8.059, "c": 8.357, "alpha": 86.85, "beta": 80.2, "gamma": 86.33}, "sites": [["K", "2i", 0.2208, 0.3258, 0.1139], ["V", "2i", 0.234, 0.8031, 0.1929], ["H", "2i", 0.045, 0.827, 0.491], ["B", "2i", 0.3766, 0.7365, 0.5534], ["P", "2i", 0.283, 0.9372, 0.8146], ["P", "2i", 0.2995, 0.4202, 0.6966], ["O", "2i", 0.0092, 0.9965, 0.7816], ["O", "2i", 0.0514, 0.3557, 0.7952], ["O", "2i", 0.2086, 0.8122, 0.4408], ["O", "2i", 0.2288, 0.6044, 0.6514], ["O", "2i", 0.2582, 0.8014, 0.9507], ["O", "2i", 0.3713, 0.3264, 0.5365], ["O", "2i", 0.4398, 0.0791, 0.8498], ["O", "2i", 0.4444, 0.8573, 0.6604], ["O", "2i", 0.4734, 0.5923, 0.2082]]}}, "notes_on_the_results": {"notes": ["The lowest orders that were compared lie within 1 meV per magnetic atom of each other, so in this method the crystal would order only below about 10 K, if at all, unless other pairs of spins couple more strongly.", "Through its 6 O, V shares corners with 1 B and 5 P. Through its 4 O, B shares corners with 1 V and 3 P. Through its 4 O, P1 shares corners with 3 V and 1 B. Through its 4 O, P2 shares corners with 2 V and 2 B. That count leaves out K.", "The formation energy is relative to bcc K, V's fitted energy, H₂ molecules, α-rhombohedral B, black P (measured enthalpies usually start from red P or else from white P, which lies higher) and O₂'s fitted energy.", "The relaxed crystal is itself among the listed phases, and the Materials Project or the COD lists a sample in its space group.", "The magnetic order is undecided, since the lowest states are too close to rank with confidence.", "Occupations of the d shells' natural orbitals, out of 1 for each spin, with U = 1 eV on V: V, majority 0.99 × 2, 0.23, 0.21, 0.13 and minority 0.20, 0.19, 0.09, 0.06 × 2.", "The electrons with a U may settle in several states, and this is the lowest that a search found in this cell.", "The band gap is direct, at Γ. Both edges of the gap belong to the majority spin. The conduction bands are as low at the zone-boundary point k = (0, 0.5, 0), to within 0.01 eV. Here k is in the reciprocal axes of the conventional cell."]}, "run_times": {"relaxation_and_ground_state": ["The learned potential PET-OMat, first guess at the structure, which DFT may not use (30 atoms): 16 s on 4 vCPUs (AMD EPYC).", "r²SCAN+U single point, 19 runs: from 14 s (30 atoms, 18 k-points, spin-polarised, light settings) to 2.2 min (30 atoms, 112 k-points, spin-polarised) on 4 vCPUs, summing to 14 min.", "r²SCAN+U single point, 7 runs (spin-polarised): from 6 s (30 atoms, 24 k-points, light settings) to 52 s (60 atoms, 56 k-points) on 16 vCPUs, summing to 2.0 min.", "r²SCAN+U search for the lowest filling of the orbitals (30 atoms, 8 k-points, spin-polarised, light settings): 32 s on 16 vCPUs (AMD EPYC).", "r²SCAN+U search for the lowest filling of the orbitals (30 atoms, 8 k-points, spin-polarised, light settings): 20 s on 4 vCPUs (Intel Xeon 6975P-C).", "r²SCAN+U relaxation (30 atoms, 32 k-points, spin-polarised, 8 steps): 2.5 min on 4 vCPUs (Intel Xeon Platinum 8375C).", "r²SCAN+U single point with band energies (30 atoms, 112 k-points, bands at 110 k-points, spin-polarised): 66 s on 16 vCPUs (Intel Xeon).", "r²SCAN+U single point with band energies (30 atoms, 112 k-points, bands at 14 k-points, spin-polarised): 4 s on one H100 GPU.", "Together these used 2.1 vCPU-hours and 4 s of an H100."]}}